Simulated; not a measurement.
{"material": "PtGa₂ on ZnO(000-1)", "family": "contacts to zinc oxide and gallium oxide", "design": {"semiconductor": "ZnO", "face": "(000-1)", "contact": "PtGa2"}, "name": "PtGa₂ on ZnO(000-1)", "semiconductor": "ZnO", "semiconductor_face": "(000-1)", "contact": "PtGa2", "contact_structure": "fluorite type", "contact_space_group": "Fm-3m", "spin": "none, so any magnetic order is left out", "terminating_element": null, "segregated_element": null, "method": "Periodic cells of alternating semiconductor and contact, each with two interfaces and its own orientation of the contact, which takes the strain. The learned potential PET-MAD chose each cell's endings and arrangement. Our DFT code then relaxed all but the semiconductor's middle in r²SCAN (PAW, 480 eV). A barrier joins r²SCAN's Fermi level to the bulk's HSE06 band edges through the electrostatic potential in that middle, with spin–orbit coupling in the valence edge. It is the named face's, and the interface energy is the mean of that face's and the opposite one's. The interface energy is against the bulk semiconductor and the strained contact, whose strain energy is the learned potential's, at the chemical potentials given, which are in the middle of any range that is left free, and against the pure element for any added atoms. That with no reservoir has each cell at the potentials that favour it least, of those that the two crystals allow. A relaxation has settled once its forces are under 0.12 eV/Å and the next step promises under 0.03 eV, or once they are under 0.35 eV/Å and two steps have gained under 0.03 eV.", "check_against_measurements": {"summary": "This method failed its comparison with measurements on such contacts. Against published electron barriers of 28 contacts on ZnO and β-Ga₂O₃, it was 0.57 eV off (root mean square), and 0.28 eV too low on average. The difference between two contacts was 0.75 eV off, which is worse than the 0.25 eV of predicting none, as it makes barriers vary with the metal far more than measured ones do. Compounds and interface energies are unchecked. That comparison came before the search was made to favour stoichiometric faces, and a rerun of most of its cases was still worse than predicting none. The calculated gaps of ZnO and β-Ga₂O₃ are only 2.50 and 4.19 eV, against a measured 3.35 (as quoted in Allen's thesis, University of Canterbury, 2008) and 4.88 (as quoted by Mock et al., Physical Review B 96, 245205, 2017), so hole barriers are probably too low. So these values are this method's, and aren't known to be a real contact's.", "properties": {}}, "notes": ["on this polar face the barrier is rough, as the potential's slope in the semiconductor's middle is followed in a straight line to the face", "every interface is clean and at 0 K; the search lets the outer 3 to 4 Å of each crystal mix, which for a reactive metal can take up most or all of the contact, as that may be only 11 Å thick", "the search is short and can miss the lowest arrangement, and the barriers have no image lowering or band bending", "the k-mesh is shifted to leave out the zone's centre, so states at a band's very edge aren't sampled; a negative barrier means that the Fermi level lies in the band, and its size is rough", "VASP supplied the band edges' small steps from the k-mesh to the true extrema, and the spin–orbit shift", "in choosing the cells, any more or less O than a stoichiometric face has was priced at whichever end of the semiconductor's range of chemical potentials favours it least", "the search could add or remove outer atoms, so the element that meets the contact needn't be the one that usually ends this face"], "caution": "Some of these results are doubtful; see the notes after them.", "electron_barrier_eV": 0.57, "hole_barrier_eV": 1.93, "hse06_band_gap_eV": 2.5, "interface_energy_J_per_m2": 0.98, "interface_energy_with_no_reservoir_J_per_m2": 0.98, "values_are": "means over the cells", "cells_without_a_result": 0, "barrier_standard_error_eV": 0.27, "barrier_standard_error_is": "from the 0.27 eV by which such a contact's cells usually scatter", "chemical_potentials_against_the_elements_eV": {"Zn": -1.64, "O": -1.64, "Pt": -0.95, "Ga": -0.47}, "cells": [{"contact_face": "(111)", "contact_strains_percent": [2.1, 2.1], "area_angstrom2": 63.6, "formula": "Ga32O63Pt16Zn63", "electron_barrier_eV": 0.57, "hole_barrier_eV": 1.93, "interface_energy_J_per_m2": 0.98, "rough_electron_barrier_at_the_opposite_face_eV": 0.04, "k_mesh": [4, 4, 1], "largest_force_eV_per_angstrom": 0.117, "relaxation_settled": true, "thickest_mixed_layer_angstrom": 2.3, "contact_atoms": 48, "contact_atoms_over_3.6_angstrom_from_the_semiconductors": 26, "structure_from_the_learned_potential": {"lattice_angstrom": [[6.478, 5.61, 0.0], [-8.097, 2.805, 0.0], [6.151, 1.292, 36.434]], "species": ["Ga", "Ga", "Ga", "Ga", "Pt", "Pt", "Pt", "Pt", "Zn", "Ga", "Ga", "Ga", "Zn", "Ga", "Zn", "Zn", "O", "O", "O", "O", "Zn", "O", "O", "Zn", "Zn", "O", "Zn", "O", "Zn", "Zn", "Zn", "O", "O", "O", "O", "Zn", "O", "O", "Zn", "Zn", "Zn", "Zn", "Zn", "Zn", "Zn", "Zn", "Zn", "O", "O", "O", "O", "O", "O", "O", "Zn", "Zn", "Zn", "Zn", "Zn", "Zn", "Zn", "O", "O", "O", "O", "O", "O", "O", "Zn", "Zn", "Zn", "Zn", "Zn", "Zn", "Zn", "O", "O", "O", "O", "O", "O", "O", "Zn", "Zn", "Zn", "Zn", "Zn", "Zn", "Zn", "O", "O", "O", "O", "O", "O", "O", "Zn", "Zn", "Zn", "Zn", "Zn", "Zn", "Zn", "O", "O", "O", "O", "O", "O", "O", "Zn", "Zn", "Zn", "Zn", "Zn", "Zn", "Zn", "O", "O", "O", "O", "O", "O", "O", "Zn", "Zn", "Zn", "Zn", "Zn", "Zn", "Zn", "O", "O", "O", "O", "O", "O", "O", "Ga", "Ga", "Ga", "Ga", "Pt", "Pt", "Pt", "Pt", "Ga", "Ga", "Ga", "Ga", "Ga", "Ga", "Ga", "Ga", "Pt", "Pt", "Pt", "Pt", "Ga", "Ga", "Ga", "Ga", "Ga", "Ga", "Ga", "Ga", "Pt", "Pt", "Pt", "Pt", "Ga", "Ga", "Ga", "Ga"], "cartesian_positions_angstrom": [[0.982, 3.345, -14.306], [4.209, 6.128, -14.071], [-3.119, 4.864, -14.111], [0.143, 7.603, -14.232], [-1.5, 2.936, -13.529], [-5.501, 4.323, -13.258], [1.767, 5.7, -13.26], [-2.272, 7.102, -13.113], [0.143, 1.103, -13.097], [-3.875, 2.439, -13.015], [-0.648, 5.195, -13.015], [3.345, 3.838, -12.786], [-1.591, 2.824, -10.915], [-1.715, 8.27, -10.824], [-4.939, 2.986, -10.757], [3.132, 5.7, -10.82], [0.065, 3.714, -10.181], [3.238, 3.752, -10.192], [-6.7, 3.643, -10.082], [-1.596, 0.872, -10.171], [1.625, 2.691, -10.888], [-3.202, 3.812, -10.164], [1.652, 6.728, -10.017], [-3.126, 5.678, -10.784], [0.177, 5.638, -10.649], [-1.519, 6.578, -9.972], [-1.624, 0.937, -8.142], [1.631, 2.809, -7.543], [-6.515, 3.732, -8.073], [-3.227, 3.758, -8.158], [1.634, 6.588, -8.038], [-3.254, 5.618, -7.52], [0.031, 5.584, -7.503], [-1.616, 2.808, -7.554], [3.248, 5.606, -7.528], [-1.601, 6.543, -7.989], [-4.855, 2.861, -7.506], [-0.03, 0.012, -7.471], [3.238, 3.747, -8.168], [0.011, 3.725, -8.166], [-4.853, 2.822, -5.511], [-3.25, 5.61, -5.524], [-1.619, 2.809, -5.549], [0.009, 5.597, -5.504], [-0.008, 0.01, -5.484], [1.622, 2.813, -5.539], [3.244, 5.608, -5.529], [-6.477, 3.752, -4.915], [3.235, 3.744, -4.916], [-3.228, 3.745, -4.917], [-1.618, 6.541, -4.922], [-1.629, 0.948, -4.914], [0.0, 3.729, -4.918], [1.624, 6.554, -4.922], [-6.478, 3.74, -2.929], [3.239, 3.74, -2.929], [-3.239, 3.74, -2.929], [-1.619, 6.545, -2.929], [-1.619, 0.935, -2.929], [0.0, 3.74, -2.929], [1.619, 6.545, -2.929], [-4.858, 2.805, -2.296], [-3.239, 5.61, -2.296], [-1.619, 2.805, -2.296], [0.0, 5.61, -2.296], [0.0, 0.0, -2.296], [1.619, 2.805, -2.296], [3.239, 5.61, -2.296], [-4.858, 2.805, -0.316], [-3.239, 5.61, -0.316], [-1.619, 2.805, -0.316], [0.0, 5.61, -0.316], [0.0, 0.0, -0.316], [1.619, 2.805, -0.316], [3.239, 5.61, -0.316], [-6.478, 3.74, 0.316], [3.239, 3.74, 0.316], [-3.239, 3.74, 0.316], [-1.619, 6.545, 0.316], [-1.619, 0.935, 0.316], [0.0, 3.74, 0.316], [1.619, 6.545, 0.316], [-6.478, 3.74, 2.296], [3.239, 3.74, 2.296], [-3.239, 3.74, 2.296], [-1.619, 6.545, 2.296], [-1.619, 0.935, 2.296], [0.0, 3.74, 2.296], [1.619, 6.545, 2.296], [-4.858, 2.805, 2.929], [-3.239, 5.61, 2.929], [-1.619, 2.805, 2.929], [0.0, 5.61, 2.929], [0.0, 0.0, 2.929], [1.619, 2.805, 2.929], [3.239, 5.61, 2.929], [-4.862, 2.793, 4.902], [-3.235, 5.612, 4.901], [-1.626, 2.8, 4.906], [-0.011, 5.614, 4.897], [0.007, -0.009, 4.903], [1.62, 2.8, 4.898], [3.228, 5.603, 4.905], [-6.474, 3.74, 5.544], [3.238, 3.731, 5.541], [-3.249, 3.741, 5.527], [-1.62, 6.542, 5.571], [-1.618, 0.922, 5.514], [0.002, 3.744, 5.522], [1.606, 6.536, 5.554], [-0.004, 3.76, 7.482], [3.246, 3.72, 7.508], [-6.452, 3.747, 7.511], [-3.272, 3.748, 7.495], [-1.602, 0.9, 7.482], [1.586, 6.507, 7.527], [-1.622, 6.547, 7.548], [-1.627, 2.801, 8.026], [3.236, 5.597, 8.103], [-3.239, 5.604, 8.186], [1.599, 2.821, 8.159], [-4.862, 2.768, 8.162], [-8.06, 2.817, 8.158], [-0.029, 5.589, 8.244], [-1.728, 2.727, 9.957], [3.356, 5.573, 10.065], [1.56, 2.909, 10.111], [-3.257, 5.571, 10.176], [-4.782, 2.693, 10.129], [0.084, 0.17, 10.126], [-0.13, 5.55, 10.224], [-1.591, 0.945, 10.641], [-3.226, 3.699, 10.711], [3.226, 3.742, 10.735], [1.605, 6.38, 10.756], [-1.664, 6.688, 10.805], [-6.286, 3.835, 10.776], [-0.154, 3.639, 10.848], [-0.913, 3.161, 12.617], [-5.616, 4.296, 12.545], [1.797, 5.961, 12.621], [-1.932, 7.203, 12.655], [3.467, 3.919, 13.007], [-3.644, 2.707, 13.153], [0.28, 1.117, 13.661], [-0.411, 5.422, 13.709], [4.297, 6.287, 13.64], [-2.934, 4.99, 13.81], [1.282, 3.501, 14.235], [-5.958, 2.176, 14.251], [0.131, 5.505, 16.123], [3.889, 4.06, 15.515], [-3.338, 2.649, 15.646], [0.918, 1.288, 16.059], [-2.4, 5.024, 16.29], [1.631, 3.599, 16.793], [0.834, 7.829, 16.808], [4.865, 6.398, 16.212], [2.634, 5.96, 17.315], [-1.738, 7.34, 17.107], [-0.914, 3.1, 17.131], [-4.668, 4.602, 17.33], [-1.85, 5.099, 18.911], [2.309, 3.729, 19.212], [1.559, 7.955, 19.204], [5.417, 6.535, 18.883], [-4.184, 4.66, 19.859], [-0.176, 3.25, 19.604], [-0.916, 7.484, 19.534], [3.098, 6.067, 19.831], [0.59, 5.583, 20.527], [4.797, 4.218, 20.386], [-2.541, 2.796, 20.657], [1.402, 1.382, 20.542]]}, "structure_relaxed_in_r2scan": {"lattice_angstrom": [[6.478, 5.61, 0.0], [-8.097, 2.805, 0.0], [6.083, 1.278, 36.485]], "species": ["Ga", "Ga", "Ga", "Ga", "Pt", "Pt", "Pt", "Pt", "Zn", "Ga", "Ga", "Ga", "Zn", "Ga", "Zn", "Zn", "O", "O", "O", "O", "Zn", "O", "O", "Zn", "Zn", "O", "Zn", "O", "Zn", "Zn", "Zn", "O", "O", "O", "O", "Zn", "O", "O", "Zn", "Zn", "Zn", "Zn", "Zn", "Zn", "Zn", "Zn", "Zn", "O", "O", "O", "O", "O", "O", "O", "Zn", "Zn", "Zn", "Zn", "Zn", "Zn", "Zn", "O", "O", "O", "O", "O", "O", "O", "Zn", "Zn", "Zn", "Zn", "Zn", "Zn", "Zn", "O", "O", "O", "O", "O", "O", "O", "Zn", "Zn", "Zn", "Zn", "Zn", "Zn", "Zn", "O", "O", "O", "O", "O", "O", "O", "Zn", "Zn", "Zn", "Zn", "Zn", "Zn", "Zn", "O", "O", "O", "O", "O", "O", "O", "Zn", "Zn", "Zn", "Zn", "Zn", "Zn", "Zn", "O", "O", "O", "O", "O", "O", "O", "Zn", "Zn", "Zn", "Zn", "Zn", "Zn", "Zn", "O", "O", "O", "O", "O", "O", "O", "Ga", "Ga", "Ga", "Ga", "Pt", "Pt", "Pt", "Pt", "Ga", "Ga", "Ga", "Ga", "Ga", "Ga", "Ga", "Ga", "Pt", "Pt", "Pt", "Pt", "Ga", "Ga", "Ga", "Ga", "Ga", "Ga", "Ga", "Ga", "Pt", "Pt", "Pt", "Pt", "Ga", "Ga", "Ga", "Ga"], "cartesian_positions_angstrom": [[0.995, 3.338, -14.341], [4.208, 6.124, -14.072], [-3.107, 4.856, -14.138], [0.177, 7.598, -14.248], [-1.507, 2.926, -13.615], [-5.508, 4.327, -13.258], [1.778, 5.684, -13.284], [-2.282, 7.095, -13.12], [0.122, 1.097, -13.082], [-3.869, 2.431, -12.984], [-0.659, 5.175, -13.02], [3.344, 3.826, -12.771], [-1.606, 2.824, -10.971], [-1.72, 8.251, -10.832], [-4.946, 2.994, -10.792], [3.112, 5.699, -10.839], [0.062, 3.692, -10.192], [3.235, 3.747, -10.176], [-6.702, 3.628, -10.068], [-1.609, 0.865, -10.177], [1.631, 2.669, -10.923], [-3.191, 3.822, -10.158], [1.646, 6.728, -10.013], [-3.111, 5.686, -10.798], [0.185, 5.632, -10.709], [-1.508, 6.569, -9.962], [-1.627, 0.935, -8.174], [1.626, 2.807, -7.53], [-6.515, 3.728, -8.093], [-3.227, 3.757, -8.182], [1.628, 6.583, -8.062], [-3.256, 5.614, -7.504], [0.03, 5.572, -7.49], [-1.616, 2.804, -7.546], [3.248, 5.605, -7.517], [-1.6, 6.54, -8.004], [-4.854, 2.857, -7.494], [-0.035, 0.011, -7.458], [3.236, 3.744, -8.187], [0.011, 3.718, -8.207], [-4.851, 2.821, -5.519], [-3.251, 5.608, -5.53], [-1.617, 2.808, -5.564], [0.009, 5.593, -5.513], [-0.01, 0.011, -5.491], [1.621, 2.811, -5.552], [3.244, 5.608, -5.539], [-6.476, 3.75, -4.901], [3.234, 3.743, -4.903], [-3.226, 3.742, -4.903], [-1.618, 6.539, -4.907], [-1.633, 0.949, -4.899], [-0.0, 3.726, -4.904], [1.624, 6.551, -4.909], [-6.478, 3.74, -2.929], [3.239, 3.74, -2.929], [-3.239, 3.74, -2.929], [-1.619, 6.545, -2.929], [-1.619, 0.935, -2.929], [0.0, 3.74, -2.929], [1.619, 6.545, -2.929], [-4.858, 2.805, -2.296], [-3.239, 5.61, -2.296], [-1.619, 2.805, -2.296], [0.0, 5.61, -2.296], [0.0, 0.0, -2.296], [1.619, 2.805, -2.296], [3.239, 5.61, -2.296], [-4.858, 2.805, -0.316], [-3.239, 5.61, -0.316], [-1.619, 2.805, -0.316], [0.0, 5.61, -0.316], [0.0, 0.0, -0.316], [1.619, 2.805, -0.316], [3.239, 5.61, -0.316], [-6.478, 3.74, 0.316], [3.239, 3.74, 0.316], [-3.239, 3.74, 0.316], [-1.619, 6.545, 0.316], [-1.619, 0.935, 0.316], [0.0, 3.74, 0.316], [1.619, 6.545, 0.316], [-6.478, 3.74, 2.296], [3.239, 3.74, 2.296], [-3.239, 3.74, 2.296], [-1.619, 6.545, 2.296], [-1.619, 0.935, 2.296], [0.0, 3.74, 2.296], [1.619, 6.545, 2.296], [-4.858, 2.805, 2.929], [-3.239, 5.61, 2.929], [-1.619, 2.805, 2.929], [0.0, 5.61, 2.929], [0.0, 0.0, 2.929], [1.619, 2.805, 2.929], [3.239, 5.61, 2.929], [-4.86, 2.795, 4.911], [-3.233, 5.614, 4.914], [-1.626, 2.801, 4.92], [-0.011, 5.615, 4.903], [0.008, -0.007, 4.911], [1.62, 2.803, 4.906], [3.23, 5.606, 4.917], [-6.473, 3.741, 5.532], [3.237, 3.732, 5.528], [-3.25, 3.743, 5.519], [-1.617, 6.544, 5.56], [-1.616, 0.922, 5.507], [0.003, 3.747, 5.512], [1.605, 6.537, 5.541], [-0.003, 3.766, 7.486], [3.242, 3.724, 7.512], [-6.451, 3.751, 7.512], [-3.273, 3.752, 7.506], [-1.596, 0.902, 7.492], [1.58, 6.508, 7.527], [-1.614, 6.555, 7.552], [-1.624, 2.803, 7.994], [3.232, 5.604, 8.072], [-3.234, 5.616, 8.145], [1.598, 2.82, 8.14], [-4.867, 2.766, 8.143], [-8.052, 2.821, 8.152], [-0.028, 5.591, 8.243], [-1.732, 2.745, 9.942], [3.35, 5.581, 10.048], [1.57, 2.905, 10.107], [-3.259, 5.593, 10.154], [-4.776, 2.694, 10.122], [0.094, 0.18, 10.138], [-0.131, 5.552, 10.241], [-1.593, 0.955, 10.585], [-3.229, 3.73, 10.623], [3.226, 3.752, 10.683], [1.608, 6.381, 10.76], [-1.659, 6.7, 10.8], [-6.273, 3.837, 10.788], [-0.146, 3.636, 10.825], [-0.887, 3.155, 12.599], [-5.573, 4.295, 12.555], [1.835, 5.96, 12.622], [-1.934, 7.18, 12.662], [3.475, 3.9, 13.035], [-3.66, 2.678, 13.233], [0.281, 1.103, 13.646], [-0.391, 5.414, 13.699], [4.303, 6.266, 13.631], [-2.917, 4.968, 13.815], [1.26, 3.478, 14.199], [-6.012, 2.157, 14.248], [0.116, 5.504, 16.115], [3.892, 4.044, 15.532], [-3.332, 2.648, 15.7], [0.912, 1.274, 16.041], [-2.428, 5.018, 16.334], [1.607, 3.585, 16.774], [0.84, 7.828, 16.827], [4.84, 6.388, 16.238], [2.581, 5.938, 17.302], [-1.729, 7.343, 17.092], [-0.91, 3.099, 17.14], [-4.718, 4.589, 17.333], [-1.807, 5.109, 18.944], [2.324, 3.736, 19.2], [1.576, 7.963, 19.245], [5.452, 6.537, 18.902], [-4.161, 4.682, 19.871], [-0.16, 3.25, 19.609], [-0.904, 7.488, 19.515], [3.116, 6.07, 19.818], [0.579, 5.586, 20.578], [4.809, 4.242, 20.374], [-2.543, 2.792, 20.713], [1.378, 1.369, 20.583]]}}], "notes_on_the_results": {"notes": ["in its cell the two crystals have mixed, so the interface isn't abrupt: the barrier there is that of the mixed layer found, and not of the contact's own crystal and face, and the interface energy includes the heat of that reaction, as far as this thin cell and short search let it go"]}, "run_times": ["structure search with the learned potential PET-MAD (174 atoms): 960 s on 16 vCPUs (AMD EPYC).", "r²SCAN relaxation in our DFT code (174 atoms): 103 s on 16 vCPUs (AMD EPYC).", "r²SCAN single point in our DFT code (174 atoms): 1,065 s on 16 vCPUs (AMD EPYC)."]}